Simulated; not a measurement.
{"series": "Added Cl atoms in amorphous In–Zn oxides", "what_changes": "Zn's share of the cations, and the rate of cooling where the members' names differ in it", "about": "These values are gathered from the members' own records, and the series may have further members that aren't given here. A pair of members is compared in the methods that have both. The methods disagree on it if two put it in opposite orders, each by more than any stated margin, and it's otherwise too close to tell if one is within that margin. Signs are counted likewise. A percentage is null where the mean size is within the margin. Agreement between methods doesn't show that they're right.", "quantities": [{"quantity": "the mean over sites of the barrier of the lowest hop found at charge −1 (Cl moves to another place), in eV", "methods_and_checks": ["Plane-wave PAW DFT in our DFT code, in periodic amorphous cells of about 72 metal atoms that a learned potential quenched and r²SCAN relaxed. r²SCAN found the structures, and the hybrids are single points there. DD-PBE0 has 1/ε∞ of exact exchange, and HISS is a double range-separated hybrid. Each site is an O that was chosen at random, apart from its cell's others. \"HSE06, relaxed\" is no single point, but has each structure converged again in HSE06. At each charge DFT relaxed starting structures about the site. Where a first round of those gave a form of the wanted sort, with an even number of electrons, a learned potential proposed more. The lowest form of that sort was taken, which needn't be the lowest in the cell. Where hops were searched, it then settled, step by step, into any lower minimum that it reaches with its charge kept, either over less than 0.2 eV or, if that minimum is no hop away, by a way no higher than its lowest hop. The film wasn't annealed about it. Only the ion Cl⁻ was searched, between the film's atoms or in the place of an O that it pushes out. The first starts lay within about 3.5 Å of the chosen O, and were followed wherever they relaxed to. A hop moves the defect by over 1.5 Å, or changes which anions are bonded to each other. It keeps its charge all the way, and in r²SCAN has a barrier back of at least 0.15 eV. Ways on which the charge leaves for a band weren't aimed at, and don't count. A move of under 2.5 Å counts only if the ion both loses a metal and gains one. Changing places with an O was hardly searched. A hop may only cross the void that it's in, and leaving that can take several times as much, so the lowest doesn't show how mobile it is. A hop's barrier is r²SCAN's highest saddle over the start, with no zero-point energy or correction for images. Where it has several, those within 0.1 eV of that one were tested too, and some lower ones, as where its prefactor is large. Its rate adds the waiting time over any of them that lengthens the wait by a quarter or more in some method. An untested one may still be the slowest. A rate is along that one way, and counts no time in any minimum but the start. A hop's end may fall further. A single hop may be undone, so these aren't the activation energies of diffusion. A hop is a site's lowest of its sort in r²SCAN, even where the defect would sooner ionise. A site has no value where none of that sort was converged, and may have none where its search suggests a lower one, so those that have one needn't be typical. Nor has it one in a method in which the hop is shallow, with a filled level at its start or a counted saddle over the conduction edge or within 0.3 eV of it. Of a site's hops that end with the same sort of bonds among anions, only the lowest counts, and none does where a lower way was left unjoined. Two sites that lead to one form and hop count once. The methods share their sites, so they can agree on a difference that is only the sites' scatter. At 14 sites of seven such defects in two compositions, r²SCAN's search was repeated with about twice the starts and paths. Two, of F and Cl in an O's place, found lower starts and hadn't ended. Of the others' 14 lowest barriers, eight stayed within 0.05 eV, and six fell, by 3 to 23%, so a lower hop is often missed. Converged again in cells four times as large, in r²SCAN at the lower cutoff, 13 barriers moved by 0.06 eV (root mean square; 4% of their mean), and one of them by about 20%. Another, which moves 26 atoms, didn't converge there. At the same structures, 94 r²SCAN barriers, none of them O₂'s, differed in VASP by 0.05 eV (root mean square; 4% of their mean), and the oxide ion's by 9%. Against the RPA at the same structures, 131 barriers of F, Cl, N₂ and the oxide ion differed by 8% in r²SCAN, 4% in HSE06, 5% in DD-PBE0 and 14% in HISS (root mean squares, over their mean of 1.3 eV). These defects' prefactors weren't tested, and nor was the harmonic approximation. We know of no measured barrier or rate that is surely this defect's, so these values are unchecked."], "members": [{"member": "In:Ga:Zn = 1:0:0, cooled at 30 K/ps", "note": "Over 7 of 7 sites, with a standard error of about 0.12.", "r²SCAN": 1.64, "HSE06": 1.63, "DD-PBE0": 1.63, "HISS": 1.69, "HSE06, relaxed": 1.62}, {"member": "In:Ga:Zn = 5:0:1, cooled at 30 K/ps", "note": "Over 7 of 7 sites, with a standard error of about 0.29.", "r²SCAN": 1.29, "HSE06": 1.29, "DD-PBE0": 1.29, "HISS": 1.35, "HSE06, relaxed": 1.3}, {"member": "In:Ga:Zn = 2:0:1, cooled at 30 K/ps", "note": "Over 7 of 8 sites, with a standard error of about 0.32.", "r²SCAN": 1.45, "HSE06": 1.38, "DD-PBE0": 1.38, "HISS": 1.32, "HSE06, relaxed": 1.38}, {"member": "In:Ga:Zn = 1:0:1, cooled at 10 K/ps", "note": "Over 6 of 7 sites, with a standard error of about 0.28.", "r²SCAN": 1.43, "HSE06": 1.47, "DD-PBE0": 1.47, "HISS": 1.51, "HSE06, relaxed": 1.47}, {"member": "In:Ga:Zn = 1:0:2, cooled at 10 K/ps", "note": "Over 6 of 7 sites, with a standard error of about 0.09.", "r²SCAN": 1.04, "HSE06": 1.01, "DD-PBE0": 1.02, "HISS": 0.99, "HSE06, relaxed": 1.01}, {"member": "In:Ga:Zn = 1:0:3, cooled at 30 K/ps", "note": "Over 7 of 7 sites, with a standard error of about 0.22.", "r²SCAN": 1.29, "HSE06": 1.29, "DD-PBE0": 1.3, "HISS": 1.34}, {"member": "In:Ga:Zn = 1:0:5, cooled at 30 K/ps", "note": "Over 5 of 6 sites, with a standard error of about 0.17.", "r²SCAN": 1.36, "HSE06": 1.42, "DD-PBE0": 1.43, "HISS": 1.55, "HSE06, relaxed": 1.42}], "agreement": {"margin": 0.46, "all methods": {"on_each_member's_sign": {"agree": 7, "disagree": 0}, "on_each_pair's_order": {"agree": 1, "disagree": 0, "too_close_to_tell": 20}}, "HSE06 against r²SCAN": {"on_each_member's_sign": {"agree": 7, "disagree": 0}, "on_each_pair's_order": {"agree": 1, "disagree": 0, "too_close_to_tell": 20}, "mean_difference": -0.00143, "mean_absolute_difference_as_percent_of_the_mean_size": 2.2, "mean_absolute_difference_in_changes_between_members_as_percent_of_their_mean_size": null}, "DD-PBE0 against r²SCAN": {"on_each_member's_sign": {"agree": 7, "disagree": 0}, "on_each_pair's_order": {"agree": 1, "disagree": 0, "too_close_to_tell": 20}, "mean_difference": 0.00286, "mean_absolute_difference_as_percent_of_the_mean_size": 2.3, "mean_absolute_difference_in_changes_between_members_as_percent_of_their_mean_size": null}, "HISS against r²SCAN": {"on_each_member's_sign": {"agree": 7, "disagree": 0}, "on_each_pair's_order": {"agree": 1, "disagree": 0, "too_close_to_tell": 20}, "mean_difference": 0.0357, "mean_absolute_difference_as_percent_of_the_mean_size": 6.4, "mean_absolute_difference_in_changes_between_members_as_percent_of_their_mean_size": null}, "HSE06, relaxed against r²SCAN": {"on_each_member's_sign": {"agree": 6, "disagree": 0}, "on_each_pair's_order": {"agree": 1, "disagree": 0, "too_close_to_tell": 14}, "mean_difference": -0.00167, "mean_absolute_difference_as_percent_of_the_mean_size": 2.8, "mean_absolute_difference_in_changes_between_members_as_percent_of_their_mean_size": null}}}, {"quantity": "the mean over sites of log10 of the rate per second of the lowest hop found at charge −1 (Cl moves to another place), at 400 °C", "methods_and_checks": ["Plane-wave PAW DFT in our DFT code, in periodic amorphous cells of about 72 metal atoms that a learned potential quenched and r²SCAN relaxed. r²SCAN found the structures, and the hybrids are single points there. DD-PBE0 has 1/ε∞ of exact exchange, and HISS is a double range-separated hybrid. Each site is an O that was chosen at random, apart from its cell's others. \"HSE06, relaxed\" is no single point, but has each structure converged again in HSE06. At each charge DFT relaxed starting structures about the site. Where a first round of those gave a form of the wanted sort, with an even number of electrons, a learned potential proposed more. The lowest form of that sort was taken, which needn't be the lowest in the cell. Where hops were searched, it then settled, step by step, into any lower minimum that it reaches with its charge kept, either over less than 0.2 eV or, if that minimum is no hop away, by a way no higher than its lowest hop. The film wasn't annealed about it. Only the ion Cl⁻ was searched, between the film's atoms or in the place of an O that it pushes out. The first starts lay within about 3.5 Å of the chosen O, and were followed wherever they relaxed to. A hop moves the defect by over 1.5 Å, or changes which anions are bonded to each other. It keeps its charge all the way, and in r²SCAN has a barrier back of at least 0.15 eV. Ways on which the charge leaves for a band weren't aimed at, and don't count. A move of under 2.5 Å counts only if the ion both loses a metal and gains one. Changing places with an O was hardly searched. A hop may only cross the void that it's in, and leaving that can take several times as much, so the lowest doesn't show how mobile it is. A hop's barrier is r²SCAN's highest saddle over the start, with no zero-point energy or correction for images. Where it has several, those within 0.1 eV of that one were tested too, and some lower ones, as where its prefactor is large. Its rate adds the waiting time over any of them that lengthens the wait by a quarter or more in some method. An untested one may still be the slowest. A rate is along that one way, and counts no time in any minimum but the start. A hop's end may fall further. A single hop may be undone, so these aren't the activation energies of diffusion. A hop is a site's lowest of its sort in r²SCAN, even where the defect would sooner ionise. A site has no value where none of that sort was converged, and may have none where its search suggests a lower one, so those that have one needn't be typical. Nor has it one in a method in which the hop is shallow, with a filled level at its start or a counted saddle over the conduction edge or within 0.3 eV of it. Of a site's hops that end with the same sort of bonds among anions, only the lowest counts, and none does where a lower way was left unjoined. Rates are from harmonic transition-state theory with quantum modes and no thermal expansion, times Skodje and Truhlar's tunnelling factor for a parabolic barrier. A prefactor is one saddle's rate divided by exp(−barrier/kT), so it includes the zero-point energy, which the barrier leaves out. Every method's rate has r²SCAN's prefactor, in which any other mode within 15 cm⁻¹ of zero counts as 15. Two sites that lead to one form and hop count once. The methods share their sites, so they can agree on a difference that is only the sites' scatter. At 14 sites of seven such defects in two compositions, r²SCAN's search was repeated with about twice the starts and paths. Two, of F and Cl in an O's place, found lower starts and hadn't ended. Of the others' 14 lowest barriers, eight stayed within 0.05 eV, and six fell, by 3 to 23%, so a lower hop is often missed. Converged again in cells four times as large, in r²SCAN at the lower cutoff, 13 barriers moved by 0.06 eV (root mean square; 4% of their mean), and one of them by about 20%. Another, which moves 26 atoms, didn't converge there. At the same structures, 94 r²SCAN barriers, none of them O₂'s, differed in VASP by 0.05 eV (root mean square; 4% of their mean), and the oxide ion's by 9%. Against the RPA at the same structures, 131 barriers of F, Cl, N₂ and the oxide ion differed by 8% in r²SCAN, 4% in HSE06, 5% in DD-PBE0 and 14% in HISS (root mean squares, over their mean of 1.3 eV). These defects' prefactors weren't tested, and nor was the harmonic approximation. We know of no measured barrier or rate that is surely this defect's, so these values are unchecked."], "members": [{"member": "In:Ga:Zn = 1:0:0, cooled at 30 K/ps", "note": "Over 7 of 7 sites, with a standard error of about 1.42.", "r²SCAN": 0.5, "HSE06": 0.5, "DD-PBE0": 0.5, "HISS": 0.1, "HSE06, relaxed": 0.6}, {"member": "In:Ga:Zn = 5:0:1, cooled at 30 K/ps", "note": "Over 7 of 7 sites, with a standard error of about 2.07.", "r²SCAN": 3.3, "HSE06": 3.2, "DD-PBE0": 3.2, "HISS": 2.6, "HSE06, relaxed": 3.1}, {"member": "In:Ga:Zn = 2:0:1, cooled at 30 K/ps", "note": "Over 7 of 8 sites, with a standard error of about 2.50.", "r²SCAN": 1.9, "HSE06": 2.4, "DD-PBE0": 2.4, "HISS": 2.8, "HSE06, relaxed": 2.4}, {"member": "In:Ga:Zn = 1:0:1, cooled at 10 K/ps", "note": "Over 5 of 7 sites, with a standard error of about 1.50. Those that have it needn't be typical.", "r²SCAN": 3.8, "HSE06": 3.4, "DD-PBE0": 3.3, "HISS": 2.9, "HSE06, relaxed": 3.3}, {"member": "In:Ga:Zn = 1:0:2, cooled at 10 K/ps", "note": "Over 6 of 7 sites, with a standard error of about 0.74.", "r²SCAN": 4.4, "HSE06": 4.7, "DD-PBE0": 4.7, "HISS": 4.9, "HSE06, relaxed": 4.7}, {"member": "In:Ga:Zn = 1:0:3, cooled at 30 K/ps", "note": "Over 7 of 7 sites, with a standard error of about 1.64.", "r²SCAN": 3.0, "HSE06": 3.0, "DD-PBE0": 2.9, "HISS": 2.6}, {"member": "In:Ga:Zn = 1:0:5, cooled at 30 K/ps", "note": "Over 4 of 6 sites, with a standard error of about 1.31. Those that have it needn't be typical.", "r²SCAN": 3.4, "HSE06": 3.1, "DD-PBE0": 3.1, "HISS": 2.5, "HSE06, relaxed": 3.1}], "agreement": {"margin": 3.54, "all methods": {"on_each_member's_sign": {"agree": 1, "disagree": 0, "too_close_to_tell": 6}, "on_each_pair's_order": {"agree": 1, "disagree": 0, "too_close_to_tell": 20}}, "HSE06 against r²SCAN": {"on_each_member's_sign": {"agree": 1, "disagree": 0, "too_close_to_tell": 6}, "on_each_pair's_order": {"agree": 1, "disagree": 0, "too_close_to_tell": 20}, "mean_difference": 0.0, "mean_absolute_difference_as_percent_of_the_mean_size": null, "mean_absolute_difference_in_changes_between_members_as_percent_of_their_mean_size": null}, "DD-PBE0 against r²SCAN": {"on_each_member's_sign": {"agree": 1, "disagree": 0, "too_close_to_tell": 6}, "on_each_pair's_order": {"agree": 1, "disagree": 0, "too_close_to_tell": 20}, "mean_difference": -0.0286, "mean_absolute_difference_as_percent_of_the_mean_size": null, "mean_absolute_difference_in_changes_between_members_as_percent_of_their_mean_size": null}, "HISS against r²SCAN": {"on_each_member's_sign": {"agree": 1, "disagree": 0, "too_close_to_tell": 6}, "on_each_pair's_order": {"agree": 1, "disagree": 0, "too_close_to_tell": 20}, "mean_difference": -0.271, "mean_absolute_difference_as_percent_of_the_mean_size": null, "mean_absolute_difference_in_changes_between_members_as_percent_of_their_mean_size": null}, "HSE06, relaxed against r²SCAN": {"on_each_member's_sign": {"agree": 1, "disagree": 0, "too_close_to_tell": 5}, "on_each_pair's_order": {"agree": 1, "disagree": 0, "too_close_to_tell": 14}, "mean_difference": -0.0167, "mean_absolute_difference_as_percent_of_the_mean_size": null, "mean_absolute_difference_in_changes_between_members_as_percent_of_their_mean_size": null}}}, {"quantity": "the mean over sites of the formation energy at charge −1, in eV", "methods_and_checks": ["Plane-wave PAW DFT in our DFT code, in periodic amorphous cells of about 72 metal atoms that a learned potential quenched and r²SCAN relaxed. r²SCAN found the structures, and the hybrids are single points there. DD-PBE0 has 1/ε∞ of exact exchange, and HISS is a double range-separated hybrid. Each site is an O that was chosen at random, apart from its cell's others. \"HSE06, relaxed\" is no single point, but has each structure converged again in HSE06. At each charge DFT relaxed starting structures about the site. Where a first round of those gave a form of the wanted sort, with an even number of electrons, a learned potential proposed more. The lowest form of that sort was taken, which needn't be the lowest in the cell. Where hops were searched, it then settled, step by step, into any lower minimum that it reaches with its charge kept, either over less than 0.2 eV or, if that minimum is no hop away, by a way no higher than its lowest hop. The film wasn't annealed about it. Only the ion Cl⁻ was searched, between the film's atoms or in the place of an O that it pushes out. The first starts lay within about 3.5 Å of the chosen O, and were followed wherever they relaxed to. A formation energy has the Fermi level at the same method's conduction edge, counts Cl from ½Cl₂ at rest, and has Kumagai and Oba's correction for a charge's images. A site that has no such form, as one that traps nothing, has no value. Two sites that lead to one form count once. The methods share their sites, so they can agree on a difference that is only the sites' scatter. At 30 sites of ten such defects in three compositions, r²SCAN's search was repeated with up to twice the starts and other random shakes. Of their 55 forms, 51 kept their energy within 0.05 eV. The other four differed by 0.3 to 0.5 eV (20 to 35% of r²SCAN's mean gap), two each way, so a search can miss a lower form. In cells four times as large, relaxed again in r²SCAN at the lower cutoff and with no new search, 55 formation energies moved by 0.13 eV, and 39 levels by 0.12 (root mean squares; both about 9% of that gap). Those of charged added O, of two holes and of two trapped electrons moved by up to 0.5. At the same structures, 16 r²SCAN levels differed in VASP by 0.04 eV, and 47 formation energies by 0.08 (root mean squares; 3 and 6% of that gap). No energy or level of this defect in an amorphous film was compared with a measurement, so those and their trends with composition are unchecked. In crystals, the enthalpies of making ZnCl₂, GaCl₃ and InCl₃ from their metals' oxides and Cl₂, with O₂ given off, were compared with measured ones, at 298 K and with r²SCAN's harmonic modes. HSE06's were 0.06 eV off for each Cl (a root mean square; 25% of these small enthalpies), within our bar of 0.2 eV, r²SCAN's 28%, DD-PBE0's 24% and HISS's 9%. HSE06's changes between metals were off by 12% of the measured changes, within our bar of 50%. None has dispersion, which would lower these open crystals, so errors may cancel there. HSE06's gap of amorphous InGaZnO₄ is 21% under measured ones, and DD-PBE0's and HISS's are 8 to 9% over."], "members": [{"member": "In:Ga:Zn = 1:0:0, cooled at 30 K/ps", "note": "Over 7 of 7 sites, with a standard error of about 0.14. Hops were searched at 7 sites, which lets a form settle lower.", "r²SCAN": -0.49, "HSE06": -0.26, "DD-PBE0": -0.55, "HISS": -0.83, "HSE06, relaxed": -0.3}, {"member": "In:Ga:Zn = 5:0:1, cooled at 30 K/ps", "note": "Over 7 of 7 sites, with a standard error of about 0.18. Hops were searched at 6 sites, which lets a form settle lower.", "r²SCAN": -0.53, "HSE06": -0.42, "DD-PBE0": -0.71, "HISS": -1.14, "HSE06, relaxed": -0.46}, {"member": "In:Ga:Zn = 2:0:1, cooled at 30 K/ps", "note": "Over 8 of 8 sites, with a standard error of about 0.09. Hops were searched at 8 sites, which lets a form settle lower.", "r²SCAN": -0.69, "HSE06": -0.47, "DD-PBE0": -0.78, "HISS": -1.07, "HSE06, relaxed": -0.51}, {"member": "In:Ga:Zn = 1:0:1, cooled at 10 K/ps", "note": "Over 7 of 7 sites, with a standard error of about 0.11. Hops were searched at 7 sites, which lets a form settle lower.", "r²SCAN": -0.61, "HSE06": -0.44, "DD-PBE0": -0.75, "HISS": -1.0, "HSE06, relaxed": -0.48}, {"member": "In:Ga:Zn = 1:0:2, cooled at 10 K/ps", "note": "Over 7 of 7 sites, with a standard error of about 0.11. Hops were searched at 7 sites, which lets a form settle lower.", "r²SCAN": -0.79, "HSE06": -0.66, "DD-PBE0": -0.98, "HISS": -1.31, "HSE06, relaxed": -0.69}, {"member": "In:Ga:Zn = 1:0:3, cooled at 30 K/ps", "note": "Over 7 of 7 sites, with a standard error of about 0.11. Hops were searched at 7 sites, which lets a form settle lower.", "r²SCAN": -0.53, "HSE06": -0.38, "DD-PBE0": -0.72, "HISS": -1.0, "HSE06, relaxed": -0.4}, {"member": "In:Ga:Zn = 1:0:5, cooled at 30 K/ps", "note": "Over 6 of 6 sites, with a standard error of about 0.16. Hops were searched at 6 sites, which lets a form settle lower.", "r²SCAN": -0.75, "HSE06": -0.64, "DD-PBE0": -0.99, "HISS": -1.32, "HSE06, relaxed": -0.66}], "agreement": {"margin": 0.26, "all methods": {"on_each_member's_sign": {"agree": 6, "disagree": 0, "too_close_to_tell": 1}, "on_each_pair's_order": {"agree": 1, "disagree": 0, "too_close_to_tell": 20}}, "HSE06 against r²SCAN": {"on_each_member's_sign": {"agree": 6, "disagree": 0, "too_close_to_tell": 1}, "on_each_pair's_order": {"agree": 1, "disagree": 0, "too_close_to_tell": 20}, "mean_difference": 0.16, "mean_absolute_difference_as_percent_of_the_mean_size": 25.5, "mean_absolute_difference_in_changes_between_members_as_percent_of_their_mean_size": null}, "DD-PBE0 against r²SCAN": {"on_each_member's_sign": {"agree": 7, "disagree": 0}, "on_each_pair's_order": {"agree": 1, "disagree": 0, "too_close_to_tell": 20}, "mean_difference": -0.156, "mean_absolute_difference_as_percent_of_the_mean_size": 24.8, "mean_absolute_difference_in_changes_between_members_as_percent_of_their_mean_size": null}, "HISS against r²SCAN": {"on_each_member's_sign": {"agree": 7, "disagree": 0}, "on_each_pair's_order": {"agree": 1, "disagree": 0, "too_close_to_tell": 20}, "mean_difference": -0.469, "mean_absolute_difference_as_percent_of_the_mean_size": 74.7, "mean_absolute_difference_in_changes_between_members_as_percent_of_their_mean_size": null}, "HSE06, relaxed against r²SCAN": {"on_each_member's_sign": {"agree": 7, "disagree": 0}, "on_each_pair's_order": {"agree": 1, "disagree": 0, "too_close_to_tell": 20}, "mean_difference": 0.127, "mean_absolute_difference_as_percent_of_the_mean_size": 20.3, "mean_absolute_difference_in_changes_between_members_as_percent_of_their_mean_size": null}}}]}